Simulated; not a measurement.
{"formula": "FeBO3", "space_group": "R-3c", "property": "the phonon spectrum, its stability, and the vibrational entropy and zero-point energy", "method": {"name": "harmonic phonons, starting from the crystal as relaxed in r²SCAN+U (U = 2.5 eV on Fe)", "program": "dft", "settings": {"functional": "PBEsol"}, "run_in": "PBEsol", "as_run": ["The crystal was first relaxed again in that method, from 9.01 to 8.80 Å³ per atom. Its largest moment there is 3.62 μB, where r²SCAN+U gave 4.05.", "The LO–TO splitting is from Born charges and ε∞ found by perturbation theory with PBEsol."], "by_quantity": ["standard entropy: PBEsol, harmonic, at 298 K, on the crystal relaxed again in that", "heat capacity: PBEsol, harmonic, at constant volume, at 298 K, on the crystal relaxed again in that", "highest phonon at Γ without LO–TO splitting: PBEsol, harmonic, on the crystal relaxed again in that"], "in_general": "Force constants come from frozen waves, after relaxing the crystal again if the functional is another, and the LO–TO splitting from Born charges. Anharmonicity is left out, so a structure that heat keeps stable can have imaginary modes. Soft modes depend strongly on the cell, and therefore on the functional. Nine in ten simple crystals' entropies lie within 6% of measured ones (76 tests; CRC Handbook; Robie and Hemingway, 1995). The DFT code gives the forces and Born charges. Our own scripts find the force constants and frequencies at the calculated wavevectors. phonopy interpolates between them, and the scripts sum over its modes."}, "notes": ["Dispersion: every mode's frequency in cm⁻¹ along three lines from Γ, in the reciprocal axes of the conventional cell, up to the wave that doubles the primitive cell. A point with * is interpolated. At ζ = 0 the modes have the field of a long wave along that line. On a superlattice under 10 Å across, a low mode with * can be off by half or more, as one was in HfVGe."], "structure": {"cell": {"a": 4.633, "c": 14.535}, "sites": [["Fe", "6b", 0, 0, 0], ["B", "6a", 0, 0, 0.25], ["O", "18e", 0.2972, 0, 0.25]], "relaxed_in": "r²SCAN+U (U = 2.5 eV on Fe)", "starting_structure": "a measured one from the Crystallography Open Database"}, "values": {"has_no_imaginary_phonon_by_PBEsol": true, "lowest_optical_phonon_at_Γ_(negative_if_imaginary)_by_PBEsol_in_cm⁻¹": 202, "highest_phonon_at_Γ_without_the_LO_shift_by_PBEsol_in_cm⁻¹": 1185, "lowest_phonon_among_the_waves_that_double_the_cell_(negative_if_imaginary)_by_PBEsol_in_cm⁻¹": 135, "most_imaginary_phonon_(negative_or_0_if_there_is_none)_by_PBEsol_in_cm⁻¹": 0, "top_of_the_phonon_spectrum_by_PBEsol_in_cm⁻¹": 1258, "mean_phonon_frequency_by_PBEsol_in_cm⁻¹": 509, "ratio_of_the_lowest_phonon_gap's_upper_edge_to_its_lower_(1_if_there_is_no_gap)_by_PBEsol": 1.27, "zero-point_energy_by_PBEsol_in_meV_per_atom": 94.7, "vibrational_entropy_at_298_K_by_PBEsol_in_J/(K·mol_of_atoms)": 14.0, "harmonic_heat_capacity_at_298_K_by_PBEsol_in_J/(K·mol_of_atoms)": 16.1}, "notes_on_the_results": {"notes": ["Harmonic phonons with PBEsol, by frozen waves at 4 distinct wavevectors, interpolated by phonopy from a superlattice that is at least 9 Å across. The crystal was first relaxed again in that method, from 9.01 to 8.80 Å³ per atom. Its largest moment there is 3.62 μB, where r²SCAN+U gave 4.05. The LO–TO splitting is from Born charges and ε∞ found by perturbation theory with PBEsol.", "Structure in PBEsol: {\"group\": \"R-3c\", \"cell\": {\"a\": 4.609, \"c\": 14.345}, \"sites\": [[\"Fe\", \"6b\", 0, 0, 0], [\"B\", \"6a\", 0, 0, 0.25], [\"O\", \"18e\", 0.2998, 0, 0.25]]} Neighbours: Fe has 6 O at 2.01 Å [FeO₆ octahedron]. B has 3 O at 1.38 Å. O has 1 B at 1.38 Å and 2 Fe at 2.01 Å. The shortest Fe–Fe distance is 3.58 Å.", "Stability: no mode is imaginary at the wavevectors that were calculated, and the interpolation finds none between them, though it can miss a weak instability to a uniform strain.", "At Γ the optical modes are at 202 (×2), 205, 245 (×2), 252 (×2), 302, 323 (×2), 347, 358 (×2), 382, 437, 592 (×2), 608 (×2), 631, 670, 901, 908, 1173 (×2) and 1185 (×2) cm⁻¹. That is without the field of a longitudinal wave, with which the highest is 1258 cm⁻¹. No mode elsewhere is higher.", "On the zone's boundary, where a wave doubles the cell, the lowest mode at each point is 135 cm⁻¹ at q = (0, 1/2, 1), 136 cm⁻¹ at q = (0, 0, 3/2) and 167 cm⁻¹ at q = (1/2, 0, 1/2). The softest has 89% of its kinetic energy on Fe. Fe moves furthest. Here q is in the reciprocal axes of the conventional cell.", "Branches, with each element's share of their kinetic energy: 18 from 0 to 437 cm⁻¹ (59% O, 33% Fe); 6 from 554 to 684 cm⁻¹ (71% O, 27% B); 2 from 901 to 908 cm⁻¹ (100% O); 4 from 1173 to 1258 cm⁻¹ (74% B, 26% O). The widest gap between them spans 265 cm⁻¹. The lowest gap runs from 437 to 554 cm⁻¹, and the frequency of its upper edge is 1.27 times that of its lower edge.", "The mean frequency is 509 cm⁻¹. By element it is 222 for Fe, 840 for B and 494 for O. At 298 K the root-mean-square displacement along one axis, averaged over all directions, is 0.066 Å for Fe, 0.067 Å for B and 0.072 Å for O. On a superlattice under 10 Å across they may be off by 5% or more, since it has few of the long waves on which they rest.", "The zero-point energy is 94.7 meV per atom, and the vibrational free energy, with it, is 77 meV per atom at 298 K, 11 at 600 K and −127 at 1000 K. At 298 K the entropy is 14.0 and the heat capacity at constant volume 16.1 J/(K·mol of atoms), which is 65% of 3R. These leave out anharmonicity, thermal expansion and the spins' part.", "Along (ζ, 0, 0), ζ = 0: 0 (×3), 202, 205, 210, 245, 252 (×2), 261, 302, 323, 347, 358 (×2), 382, 416, 437, 592 (×2), 608, 626, 631, 670, 901, 908, 1173, 1185 (×2), 1258; ζ = 3/4*: 120, 122, 170, 191, 212, 232, 251, 268, 272, 289, 296, 315, 339, 343, 363, 380, 395, 414, 573, 581, 605, 606, 664, 667, 904, 905, 1181, 1193, 1204, 1207; ζ = 3/2: 135, 145, 163, 169, 220, 229, 265, 269, 269, 293, 313, 318, 346, 367, 368, 375, 388, 389, 555, 561, 599, 616, 648, 656, 905, 907, 1186, 1192, 1199, 1256.", "Along (ζ, ζ, 0), ζ = 0: as above; ζ = 1/3*: 148, 162, 173, 175, 230, 238, 239, 242, 293, 296, 316, 324, 328, 345, 353, 381, 385, 400, 570, 574, 599, 604, 650, 651, 906, 906, 1190, 1193, 1227, 1229; ζ = 1/2: 135, 145, 163, 169, 220, 229, 265, 269, 269, 293, 313, 318, 346, 367, 368, 375, 388, 389, 555, 561, 599, 616, 648, 656, 905, 907, 1186, 1192, 1199, 1256.", "Along (0, 0, ζ), ζ = 0: 0 (×3), 202 (×2), 245 (×2), 252 (×2), 273, 302, 323 (×2), 347, 358 (×2), 434, 437, 592 (×2), 608 (×2), 670, 682, 901, 908, 1173 (×2), 1185 (×2); ζ = 3/4*: 73 (×2), 122, 185 (×2), 241 (×2), 265 (×2), 282, 287, 327 (×2), 337, 359 (×2), 435, 437, 592 (×2), 607 (×2), 675, 683, 902, 907, 1175 (×2), 1184 (×2); ζ = 3/2: 136 (×4), 221 (×2), 258 (×4), 314 (×2), 346 (×4), 437 (×2), 599 (×4), 683 (×2), 904 (×2), 1180 (×4)."]}, "run_times": {"this_calculation": ["PBEsol single point, 4 runs (10 atoms, spin-polarised): from 5 s (100 k-points) to 17 s (784 k-points) on 4 vCPUs (Intel Xeon), summing to 38 s.", "PBEsol single point, 30 runs (spin-polarised): from 11 s (10 atoms, 784 k-points) to 72 s (20 atoms, 392 k-points) on 16 vCPUs, summing to 15 min.", "PBEsol relaxation (10 atoms, 200 k-points, spin-polarised, 6 steps): 7 s on 16 vCPUs (Intel Xeon).", "PBEsol single point with band energies (10 atoms, 448 k-points, bands at 273 k-points, spin-polarised): 7 s on 16 vCPUs (AMD EPYC).", "PBEsol single point with band energies (10 atoms, 448 k-points, bands at 9 k-points, spin-polarised): 12 s on 4 vCPUs (Intel Xeon).", "PBEsol DFPT permittivity and Born charges with their ground state (10 atoms, 448 k-points, 8×8×8 k-mesh for the field's response in a reduced basis, spin-polarised): 97 s on 16 vCPUs (AMD EPYC).", "phonopy, phonon spectrum and thermal properties from given force constants (10 atoms): 4 s on 4 vCPUs (Intel Xeon).", "phonopy, phonon dispersion from given force constants (10 atoms): 1 s on 4 vCPUs (Intel Xeon).", "Together these used 4.5 vCPU-hours."]}}